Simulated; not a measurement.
{"formula": "BaSrCa2Rh", "space_group": "P4/mmm", "property": "optical response and colour of a metal", "method": {"name": "r²SCAN", "program": "dft", "known_error": "In our tests on 21 metals, its reflectance near 633 nm missed the measured one by 4 percentage points in the median, but by 19 to 28 in copper, TiN and AuAl₂, and in an earlier test by 38 in VN."}, "notes": ["The spectrum is that of independent particles, without local fields or spin–orbit coupling. The free electrons' damping isn't calculated, but taken as 0.1 eV. The transitions between bands are smeared by 0.1 eV, and their lifetimes, which would smooth peaks and dips, are left out.", "A reflectance is a flat surface's at normal incidence, and the colour is that of its mirror reflection in daylight. They and ε are means over polarisations. The film is free-standing and has that mean ε, and the sunlight is AM1.5G. The sphere is far smaller than the wavelength, and a value for a range is a mean over photon energy. The dip is the lowest clear local minimum from 390 to 750 nm, and its place is only rough.", "These are the figures of the magnetic order that is given, and can change much with that order. The plasma energy and colour can be far off if the moments are false.", "The lowest plasmon is taken as the first energy at which ε₁ rises through zero with an ε₂ under 2, or under 5 if that zero is sharp. The strongest peak of energy loss can lie far higher."], "caution": "The crystal's structure or ground state is in some doubt; see the notes after the results.", "structure": {"cell": {"a": 5.757, "c": 6.009}, "sites": [["Ba", "1a", 0, 0, 0], ["Sr", "1c", 0.5, 0.5, 0], ["Ca", "2e", 0, 0.5, 0.5], ["Rh", "1b", 0, 0, 0.5]], "relaxed_in": "r²SCAN", "starting_structure": "a calculated one from the Alexandria database"}, "values": {"unscreened_plasma_energy_of_free_electrons_eV": 2.77, "polarisation_of_plasmon_and_onset": "none, as they are those of the mean ε", "lowest_plasmon_eV": 5.23, "interband_onset_eV": null, "reflectance_percent": {"450 nm": 43, "550 nm": 53, "633 nm": 50, "650 nm": 51}, "permittivity_at_633_nm": {"ε1": -2.7, "ε2": 11}, "dip_in_reflectance": {"wavelength_nm": 450, "reflectance_percent": 43}, "interband_ε2": {"0.5 eV": 51, "0.75 eV": 31, "1 eV": 21, "1.25 eV": 17, "1.5 eV": 15, "2 eV": 11, "3 eV": 7.2, "5 eV": 1.6}, "plasmonic_quality_−ε1/ε2_at_633_nm": 0.25, "colour_CIELAB": {"L*": 77, "a*": -4, "b*": 7, "C*": 8}, "sunlight_absorbed_by_an_opaque_piece_percent": 44, "daylight_through_a_10_nm_film_percent": 40, "width_of_hyperbolic_range_eV": 0.0, "absorption_of_a_small_sphere_in_water_um2_per_um3": {"400 to 700 nm": 32, "700 to 1350 nm": 9.1}, "mean_interband_ε2_from_800_to_2500_nm": 25}, "ground_state": {"method": "r²SCAN", "program": "dft", "energy_above_hull_meV_per_atom": 78, "magnetic_order": "ferromagnetic", "kind_of_order_is_decided_in_this_method": false}, "notes_on_the_results": {"notes": ["With the transitions between bands, the lowest plasmon lies at 5.23 eV, where the mean ε₁ rises through zero and ε₂, with the free electrons' part, is 1.7. By axis, the lowest plasmons are: 5.20 eV across c and 5.45 eV along c.", "Up to 8 eV, the mean ε₂ of the transitions between bands has a local peak of 2.3 at 6.2 eV. It is already over 1 at 0.3 eV, the lowest energy that is looked at, so no onset is given. A clear window, in which it stays under 1 just above the plasmon, is looked for only where the plasmon lies under 5 eV.", "Between 0.5 and 5 eV, a small sphere of it in water absorbs with its most prominent peak at 3.95 eV, where its cross-section for each volume is 170 μm² per μm³ and ε is −2.6 + 2.0i. The sphere's plasmon needs ε₁ near −3.5 and a small ε₂.", "From 5.68 eV to 6.19 eV, ε₁ is negative for one polarisation and positive for another, and that is the widest of several such stretches. But to count as hyperbolic it has to be larger in size than ε₂ in both, and no such range is 0.05 eV wide. Within that stretch it comes nearest at 6.09 eV, where ε is 0.20 + 2.3i across c and −0.21 + 2.3i along c.", "The remaining notes are on the crystal's structure and ground state.", "The magnetic order is undecided, since no order with opposed spins was tried. DFT often gives a metal weak moments that the real one lacks, so this one's may not be real."]}, "run_times": {"this_property": ["r²SCAN single point with independent-particle optics (5 atoms, 432 k-points, 108 bands, k·p interpolation between the k-points, spin-polarised): 3.0 min on 4 vCPUs (Intel Xeon)."]}}